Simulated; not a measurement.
{"formula": "Hf2Cu", "space_group": "I4/mmm", "property": "relaxed structure and ground state", "method": {"name": "PBE", "program": "dft", "in_general": "The crystal is relaxed with density functional theory in a plane-wave PAW code, using PBE, a GGA functional, with spin. DFT starts from a learned potential's guess (PET-MAD or PET-OMat) where that lies near the starting structure, and from the starting structure too where the guess goes far. A few collinear magnetic orders are tried wherever a moment survives, and the relaxation keeps the starting symmetry unless such an order lowers it. All this is at 0 K, for perfectly ordered crystals, without zero-point energy, spin–orbit coupling, a Hubbard U or long-range dispersion forces."}, "structure": {"cell": {"a": 3.181, "c": 11.192}, "sites": [["Hf", "4e", 0, 0, 0.3436], ["Cu", "2a", 0, 0, 0]], "relaxed_in": "PBE", "starting_structure": "a measured one from the Crystallography Open Database", "before_relaxation": {"space_group": "I4/mmm", "cell": {"a": 3.17, "c": 11.133}, "sites": [["Hf", "4e", 0, 0, 0.34], ["Cu", "2a", 0, 0, 0]]}}, "values": {"volume_Å3_per_atom": 18.87, "density_g_per_cm3": 12.33, "formation_energy_eV_per_atom": -0.16, "band_gap_eV": 0.0, "magnetic_order": "none"}, "measured": ["Measured at an unlisted temperature: a = 3.170 Å and c = 11.133 Å (Transactions of the Metallurgical Society of AIME 224, 195, 1962; COD 1524980). The relaxed volume is 1.2% larger. In the measured cell, the relaxed fractional coordinates put every atom within 0.04 Å of its measured place."], "notes_on_the_results": {"notes": ["Relaxed Hf₂Cu: space group I4/mmm, 3 atoms in the primitive cell, 18.87 Å³ per atom, 12.33 g/cm³", "Neighbours: Hf has 4 Cu at 2.85 Å and 9 Hf (4 at 3.07, 4 at 3.18 and 1 at 3.50 Å). Cu has 8 Hf at 2.85 Å and 4 Cu at 3.18 Å [distorted cuboctahedron].", "Formation energy: −0.160 eV per atom, from hcp Hf (space group P6_3/mmc) and fcc Cu (space group Fm-3m).", "Magnetism: no moments. No lower state came from starting with parallel spins.", "Band gap (PBE): none, so it is a metal. The density of states at the Fermi level, averaged over about 0.1 eV, is 0.49 per eV per atom."]}, "run_times": {"this_calculation": ["PBE single point, 4 runs (3 atoms): from 4 s (147 k-points, spin-polarised) to 9 s (576 k-points, spin-polarised, light settings) on 4 vCPUs (Intel Xeon), summing to 24 s.", "PBE relaxation, 2 runs (3 atoms): 36 s (800 k-points, 6 steps) and 55 s (3,888 k-points, 5 steps) on 4 vCPUs (Intel Xeon).", "PBE single point with band energies (3 atoms, 800 k-points, bands at 346 k-points): 8 s on 4 vCPUs (Intel Xeon).", "Together these used 8.2 vCPU-minutes."]}}